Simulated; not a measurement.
{"formula": "SrAl12O19", "space_group": "P6_3/mmc", "property": "Seebeck coefficient against doping and temperature", "of": {"carriers": "holes"}, "method": {"name": "Boltzmann equation at a constant relaxation time, on r²SCAN's bands with spin–orbit coupling", "program": "The DFT code and BoltzTraP2 26.3.1", "known_error": "In our only tests with gaps over 1 eV in r²SCAN, on three oxides and TiCoSb, whose gaps reach 2.2 eV, it fell short of all 14 measured coefficients, typically by a third. Our checks add no k-points between the lines that a note describes, so a value can occasionally be off by several times what they show, above all where many bands cross near an edge, as in a supercell."}, "notes": ["Each mass is that of one parabolic band with as many holes and the same conductivity or Seebeck coefficient.", "While one sign of carrier conducts, the coefficient depends on how the relaxation time changes with energy, and not on its length. The second set of values has scattering in proportion to the density of states, which in doped crystals missed measurements by more, nearly always falling short, and sometimes had the wrong sign.", "The highest power factor is sought among the dopings of 10¹⁷ to 10²¹ per cm³ that give the coefficient the carriers' own sign, and leave the Fermi level within 0.5 eV of the gap.", "Doping only moves the Fermi level in the static crystal's bands, which is crude at 10²¹ per cm³. Phonon drag and polarons are left out, and whether the crystal can be so doped or so heated isn't calculated.", "The remaining notes are on the crystal's structure and ground state.", "The gap in r²SCAN is typically 20 to 30% too narrow, by our tests."], "caution": "Some of these results are doubtful; see the notes after them.", "values": {"net_doping_per_cm3": [1e+18, 1e+19, 1e+20, 1e+21], "seebeck_coefficient_microvolt_per_K": {"300 K": [568, 370, 172, 12], "600 K": [628, 429, 232, 51], "900 K": [677, 479, 282, 101]}, "seebeck_coefficient_with_scattering_by_density_of_states_microvolt_per_K": {"300 K": [555, 356, 156, -35], "600 K": [602, 404, 204, 1], "900 K": [642, 444, 245, 45]}, "seebeck_coefficient_by_axis_microvolt_per_K": {"a": {"300 K": [568, 370, 172, 10], "600 K": [626, 428, 230, 45], "900 K": [672, 474, 276, 90]}, "c": {"300 K": [null, null, null, null], "600 K": [null, null, null, null], "900 K": [null, null, null, null]}}, "conductivity_over_relaxation_time_1e18_per_ohm_m_s": {"300 K": [0.015, 0.15, 1.5, 7.2], "600 K": [0.011, 0.11, 1.0, 5.6], "900 K": [0.007, 0.07, 0.67, 4.2]}, "conductivity_over_relaxation_time_by_axis_1e18_per_ohm_m_s": {"a": {"300 K": [0.023, 0.23, 2.2, 11], "600 K": [0.016, 0.16, 1.5, 8.2], "900 K": [0.01, 0.1, 0.98, 6.0]}, "c": {"300 K": [2.1e-05, 0.00021, null, null], "600 K": [null, null, null, null], "900 K": [null, null, null, null]}}, "fermi_level_below_the_valence_band_top_eV": {"300 K": [-0.12, -0.06, 0.01, 0.16], "600 K": [-0.29, -0.17, -0.04, 0.13], "900 K": [-0.49, -0.31, -0.13, 0.09]}, "conductivity_mass_in_electron_masses": {"300 K": [1.8, 1.8, 1.9, 3.9], "600 K": [2.6, 2.6, 2.7, 5.0], "900 K": [4.0, 4.0, 4.2, 6.7]}, "seebeck_mass_in_electron_masses": {"300 K": [1.8, 1.8, 1.6, 0.4], "600 K": [1.4, 1.4, 1.4, 0.87], "900 K": [1.4, 1.4, 1.4, 1.2]}, "highest_power_factor_over_relaxation_time_1e10_W_per_m_K2_s": {"300 K": 4.4, "600 K": 5.9, "900 K": 6.5}, "doping_at_that_power_factor_per_cm3": {"300 K": 9e+19, "600 K": 2e+20, "900 K": 3e+20}, "seebeck_coefficient_at_that_power_factor_microvolt_per_K": {"300 K": 179, "600 K": 189, "900 K": 193}, "gap_of_these_bands_eV": 5.56}, "structure": {"cell": {"a": 5.572, "c": 21.923}, "sites": [["Sr", "2c", "1/3", "2/3", 0.25], ["Al", "2a", 0, 0, 0], ["Al", "2b", 0, 0, 0.25], ["Al", "4f", "1/3", "2/3", 0.5284], ["Al", "4f", "1/3", "2/3", 0.6906], ["Al", "12k", 0.1682, 0.3364, 0.1088], ["O", "4e", 0, 0, 0.1495], ["O", "4f", "1/3", "2/3", 0.0543], ["O", "6h", 0.8184, 0.6368, 0.25], ["O", "12k", 0.1548, 0.3096, 0.552], ["O", "12k", 0.4976, 0.9952, 0.1482]], "relaxed_in": "r²SCAN", "starting_structure": "a calculated one from the Materials Project"}, "ground_state": {"method": "r²SCAN", "program": "dft", "energy_above_hull_meV_per_atom": 0, "magnetic_order": "none"}, "notes_on_the_results": {"notes": ["The bands have a gap of 5.56 eV, against a gap of 5.56 eV without spin–orbit coupling.", "The sums count the calculated bands' states within 1.2 eV of the band edges, with BoltzTraP2's limit on the Fermi function's argument (fd._FD_XMAX) set to 60. For the second set, our script finds the mean squared velocity at each energy in bins of 0.005 meV, on up to eight randomly shifted k-meshes.", "BoltzTraP2 interpolated the bands from 117 k-points that symmetry leaves distinct, and misses further points near the edges by about 1 meV. The crystal's lattice planes lie up to 21.9 Å apart, so each k-point near a band edge was put on a line of 16 across the zone, at right angles to those planes. As a check, the sums were repeated with lines of half as many, and with a Fourier series that is smoother from one line to the next, each time with other random shifts. That changes the given tables of Seebeck coefficients and conductivities by 5% or less, with a coefficient's size taken as at least 86 μV/K and at most 500. Any that it changes by over 5%, or doesn't give, is null, as is an axis's coefficient wherever its conductivity is. So is any mass or power factor that rests on one, or itself changes by over 10%, or whose best doping isn't settled.", "The values without an axis are for grains of all orientations side by side. It can conduct under 5% as well along c as it does at best, so the coefficient there is of little use."]}, "run_times": {"this_property": ["r²SCAN+SOC single point with band energies, 4 runs (64 atoms, 32 k-points): from 42 s (bands at 10 k-points) to 2.3 min (bands at 93 k-points) on 16 vCPUs, summing to 5.1 min.", "BoltzTraP2, band interpolation and Boltzmann transport, 3 runs (64 atoms, 20 bands): from 28 s (65 irreducible k-points) to 60 s (117 irreducible k-points) on 4 vCPUs (AMD EPYC), summing to 2.1 min.", "Together these used 90 vCPU-minutes."]}}